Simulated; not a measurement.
{"formula": "PtGeTe", "space_group": "Pca2_1", "property": "Bader charges", "method": {"name": "r²SCAN, with Bader's analysis of the density", "program": "our DFT code", "known_error": "In our tests on over 100 crystals, our DFT code's and VASP's mean charges of an element differed by 0.01 e in the median, and by about 0.3 e at most, in perchlorates, where our DFT code's match a calculation with all the electrons."}, "notes": ["A Bader charge is not an oxidation state: in a salt it's usually smaller, and in an alloy it also counts how the atoms share the space.", "Our own script averages the atoms' charges, and gives any maximum of the density on a bond between two like atoms of a non-metal or metalloid to those atoms.", "The values leave out spin–orbit coupling."], "caution": "The crystal's structure or ground state is in some doubt; see the notes after the results.", "structure": {"cell": {"a": 6.292, "b": 6.343, "c": 6.278}, "sites": [["Pt", "4a", 0.0151, 0.2299, 0], ["Ge", "4a", 0.1254, 0.1173, 0.3688], ["Te", "4a", 0.1194, 0.6372, 0.1133]], "relaxed_in": "r²SCAN", "starting_structure": "a calculated one from the Alexandria database"}, "values": {"mean_charges_e": {"Pt": -0.66, "Ge": 0.62, "Te": 0.05}, "mean_basin_volumes_Å3": {"Pt": 21.6, "Ge": 16.1, "Te": 24.9}}, "ground_state": {"method": "r²SCAN", "program": "our DFT code", "energy_above_hull_meV_per_atom": 14, "magnetic_order": "none"}, "notes_on_the_results": {"notes": ["The remaining notes are on the crystal's structure and ground state.", "The crystal lies 14 meV per atom above another structure of this formula, one built by analogy with a form of PtSiTe, in space group Pbca.", "Without spin–orbit coupling, a narrow gap in r²SCAN of a compound of Sb, Te, Hg or Tl can be too wide as well as too narrow."]}, "run_times": {"this_property": ["Our DFT code, r²SCAN single point with Bader charges (12 atoms, 150 k-points): 36 s on 4 vCPUs (AMD EPYC)."]}}